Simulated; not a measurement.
{"series": "Core levels of the products of the adsorption of compounds of Hf on bare W(110)", "what_changes": "the ligands", "about": "These values are gathered from the members' own records, and the series may have further members that aren't given here. A pair of members is compared in the methods that have both. The methods disagree on it if two put it in opposite orders, each by more than any stated margin, and it's otherwise too close to tell if one is within that margin. Signs are counted likewise. A percentage is null where the mean size is within the margin. Agreement between methods doesn't show that they're right.", "quantities": [{"quantity": "Hf 4f7/2 binding energy from the Fermi level, in eV", "methods_and_checks": ["Plane-wave PAW DFT in VASP 6.6.1, as the difference of total energies with and without a core hole, corrected on a surface for the hole's periodic images. Each functional takes the same structure, which r²SCAN+rVV10 in our DFT code relaxed, mostly from a learned potential's proposal. Each element's binding energies are tied to one measured line, so the functionals' agreement on their size shows little, and it's their changes between members that test them. The runs have a frozen core, and on our test molecules r²SCAN's 2p shifts of Al, Si, P and S were on average 6 to 7% larger than all-electron PySCF's, by up to 0.6 eV, and some metals' were off by as large a share or more. A small shift whose initial- and final-state parts nearly cancel can be off by a larger one. A member with unlike atoms of an element gives the sort that its note names. Unless the quantity names an element, that atom can be of another element from one member to the next, as the one that binds comes first. Outside metals each face has its own zero, its vacuum level, so a change of binding energy between faces includes that of their potentials, and spectra wouldn't show it as it stands. Members can differ in their site and coverage, and their own records have the known errors."], "members": [{"member": "HfBr4", "note": "4f7/2 of Hf in Br4Hf, bonded to 4 Br, and to 4 W of the surface; its sort is unchecked against measurements", "r²SCAN": 15.07, "RPBE": 15.01, "PBEsol": 14.99}, {"member": "HfCp2Cl2", "note": "4f7/2 of Hf in C10H9ClHf, bonded to 10 C and Cl, and to 3 W of the surface; its sort is unchecked against measurements", "r²SCAN": 15.46, "RPBE": 15.36, "PBEsol": 15.31}, {"member": "HfCp2Me2", "note": "4f7/2 of Hf in C10H10Hf, bonded to 8 C, and to 4 W of the surface; its sort is unchecked against measurements", "r²SCAN": 14.8, "RPBE": 14.73, "PBEsol": 14.67}, {"member": "Hf(NMe2)4", "note": "4f7/2 of Hf in C8H23HfN4, bonded to 4 N; its sort is unchecked against measurements", "r²SCAN": 15.16, "RPBE": 15.05, "PBEsol": 14.94}], "agreement": {"margin": 0.1, "all methods": {"on_each_member's_sign": {"agree": 4, "disagree": 0}, "on_each_pair's_order": {"agree": 5, "disagree": 0, "too_close_to_tell": 1}}, "RPBE against r²SCAN": {"on_each_member's_sign": {"agree": 4, "disagree": 0}, "on_each_pair's_order": {"agree": 5, "disagree": 0, "too_close_to_tell": 1}, "mean_difference": -0.085, "mean_absolute_difference_as_percent_of_the_mean_size": 0.6, "mean_absolute_difference_in_changes_between_members_as_percent_of_their_mean_size": 8.7}, "PBEsol against r²SCAN": {"on_each_member's_sign": {"agree": 4, "disagree": 0}, "on_each_pair's_order": {"agree": 5, "disagree": 0, "too_close_to_tell": 1}, "mean_difference": -0.145, "mean_absolute_difference_as_percent_of_the_mean_size": 1.0, "mean_absolute_difference_in_changes_between_members_as_percent_of_their_mean_size": 21.3}}}, {"quantity": "shift of the named atom's line from the free molecule's, in eV", "methods_and_checks": ["Plane-wave PAW DFT in VASP 6.6.1, as the difference of total energies with and without a core hole, corrected on a surface for the hole's periodic images. Each functional takes the same structure, which r²SCAN+rVV10 in our DFT code relaxed, mostly from a learned potential's proposal. Each element's binding energies are tied to one measured line, so the functionals' agreement on their size shows little, and it's their changes between members that test them. The runs have a frozen core, and on our test molecules r²SCAN's 2p shifts of Al, Si, P and S were on average 6 to 7% larger than all-electron PySCF's, by up to 0.6 eV, and some metals' were off by as large a share or more. A small shift whose initial- and final-state parts nearly cancel can be off by a larger one. A member with unlike atoms of an element gives the sort that its note names. Unless the quantity names an element, that atom can be of another element from one member to the next, as the one that binds comes first. Outside metals each face has its own zero, its vacuum level, so a change of binding energy between faces includes that of their potentials, and spectra wouldn't show it as it stands. Members can differ in their site and coverage, and their own records have the known errors."], "members": [{"member": "HfBr4", "note": "4f7/2 of Hf in Br4Hf, bonded to 4 Br, and to 4 W of the surface; counted from free HfBr4's Hf bonded to 4 Br; its sort is unchecked against measurements", "r²SCAN": -3.89, "RPBE": -3.78, "PBEsol": -3.59}, {"member": "HfCp2Cl2", "note": "4f7/2 of Hf in C10H9ClHf, bonded to 10 C and Cl, and to 3 W of the surface; counted from free HfCp2Cl2's Hf bonded to 2 Cl and 10 C; its sort is unchecked against measurements", "r²SCAN": -1.83, "RPBE": -1.89, "PBEsol": -1.72}, {"member": "HfCp2Me2", "note": "4f7/2 of Hf in C10H10Hf, bonded to 8 C, and to 4 W of the surface; counted from free HfCp2Me2's Hf bonded to 12 C; its sort is unchecked against measurements", "r²SCAN": -1.25, "RPBE": -1.37, "PBEsol": -1.2}, {"member": "Hf(NMe2)4", "note": "4f7/2 of Hf in C8H23HfN4, bonded to 4 N; counted from free Hf(NMe2)4's Hf bonded to 4 N; its sort is unchecked against measurements", "r²SCAN": -0.12, "RPBE": -0.27, "PBEsol": -0.06}], "agreement": {"margin": 0.1, "all methods": {"on_each_member's_sign": {"agree": 3, "disagree": 0, "too_close_to_tell": 1}, "on_each_pair's_order": {"agree": 6, "disagree": 0}}, "RPBE against r²SCAN": {"on_each_member's_sign": {"agree": 4, "disagree": 0}, "on_each_pair's_order": {"agree": 6, "disagree": 0}, "mean_difference": -0.055, "mean_absolute_difference_as_percent_of_the_mean_size": 6.2, "mean_absolute_difference_in_changes_between_members_as_percent_of_their_mean_size": 7.1}, "PBEsol against r²SCAN": {"on_each_member's_sign": {"agree": 3, "disagree": 0, "too_close_to_tell": 1}, "on_each_pair's_order": {"agree": 6, "disagree": 0}, "mean_difference": 0.13, "mean_absolute_difference_as_percent_of_the_mean_size": 7.3, "mean_absolute_difference_in_changes_between_members_as_percent_of_their_mean_size": 6.7}}}, {"quantity": "shift from the substrate's own line, of a surface atom that the species has changed, in eV", "methods_and_checks": ["Plane-wave PAW DFT in VASP 6.6.1, as the difference of total energies with and without a core hole, corrected on a surface for the hole's periodic images. Each functional takes the same structure, which r²SCAN+rVV10 in our DFT code relaxed, mostly from a learned potential's proposal. Each element's binding energies are tied to one measured line, so the functionals' agreement on their size shows little, and it's their changes between members that test them. The runs have a frozen core, and on our test molecules r²SCAN's 2p shifts of Al, Si, P and S were on average 6 to 7% larger than all-electron PySCF's, by up to 0.6 eV, and some metals' were off by as large a share or more. A small shift whose initial- and final-state parts nearly cancel can be off by a larger one. A member with unlike atoms of an element gives the sort that its note names. Unless the quantity names an element, that atom can be of another element from one member to the next, as the one that binds comes first. Outside metals each face has its own zero, its vacuum level, so a change of binding energy between faces includes that of their potentials, and spectra wouldn't show it as it stands. Members can differ in their site and coverage, and their own records have the known errors."], "members": [{"member": "HfBr4", "note": "4f7/2 of surface W bonded to 10 W, and to Br of the species; its sort is unchecked against measurements", "r²SCAN": -0.2, "RPBE": -0.19, "PBEsol": -0.17}, {"member": "HfCp2Cl2", "note": "4f7/2 of surface W bonded to H and 10 W, and to C and Hf of the species; its sort is unchecked against measurements", "r²SCAN": -0.12, "RPBE": -0.11, "PBEsol": -0.11}, {"member": "HfCp2Me2", "note": "4f7/2 of surface W bonded to 10 W, and to C of the species; its sort is unchecked against measurements", "r²SCAN": -0.24, "RPBE": -0.23, "PBEsol": -0.22}, {"member": "Hf(NMe2)4", "note": "4f7/2 of surface W bonded to 10 W, and to N and C of the species; its sort is unchecked against measurements", "r²SCAN": 0.03, "RPBE": 0.02, "PBEsol": 0.02}], "agreement": {"margin": 0.1, "all methods": {"on_each_member's_sign": {"agree": 3, "disagree": 0, "too_close_to_tell": 1}, "on_each_pair's_order": {"agree": 4, "disagree": 0, "too_close_to_tell": 2}}, "RPBE against r²SCAN": {"on_each_member's_sign": {"agree": 3, "disagree": 0, "too_close_to_tell": 1}, "on_each_pair's_order": {"agree": 4, "disagree": 0, "too_close_to_tell": 2}, "mean_difference": 0.005, "mean_absolute_difference_as_percent_of_the_mean_size": 6.8, "mean_absolute_difference_in_changes_between_members_as_percent_of_their_mean_size": 6.7}, "PBEsol against r²SCAN": {"on_each_member's_sign": {"agree": 3, "disagree": 0, "too_close_to_tell": 1}, "on_each_pair's_order": {"agree": 4, "disagree": 0, "too_close_to_tell": 2}, "mean_difference": 0.0125, "mean_absolute_difference_as_percent_of_the_mean_size": 11.9, "mean_absolute_difference_in_changes_between_members_as_percent_of_their_mean_size": 14.6}}}, {"quantity": "C 1s binding energy from the Fermi level, in eV", "methods_and_checks": ["Plane-wave PAW DFT in VASP 6.6.1, as the difference of total energies with and without a core hole, corrected on a surface for the hole's periodic images. Each functional takes the same structure, which r²SCAN+rVV10 in our DFT code relaxed, mostly from a learned potential's proposal. Each element's binding energies are tied to one measured line, so the functionals' agreement on their size shows little, and it's their changes between members that test them. The runs have a frozen core, and on our test molecules r²SCAN's 2p shifts of Al, Si, P and S were on average 6 to 7% larger than all-electron PySCF's, by up to 0.6 eV, and some metals' were off by as large a share or more. A small shift whose initial- and final-state parts nearly cancel can be off by a larger one. A member with unlike atoms of an element gives the sort that its note names. Unless the quantity names an element, that atom can be of another element from one member to the next, as the one that binds comes first. Outside metals each face has its own zero, its vacuum level, so a change of binding energy between faces includes that of their potentials, and spectra wouldn't show it as it stands. Members can differ in their site and coverage, and their own records have the known errors."], "members": [{"member": "HfCp2Cl2", "note": "1s of C in C10H9ClHf, bonded to 2 C and Hf, and to 2 W of the surface; its sort is unchecked against measurements", "r²SCAN": 284.23, "RPBE": 284.27, "PBEsol": 284.44}, {"member": "HfCp2Me2", "note": "1s of C in CH3, bonded to 3 H, and to 3 W of the surface; its sort is unchecked against measurements", "r²SCAN": 284.37, "RPBE": 284.4, "PBEsol": 284.46}, {"member": "Hf(NMe2)4", "note": "1s of C in C8H23HfN4, bonded to 2 H and N, and to 3 W of the surface; its sort is unchecked against measurements", "r²SCAN": 285.46, "RPBE": 285.47, "PBEsol": 285.55}], "agreement": {"margin": 0.1, "all methods": {"on_each_member's_sign": {"agree": 3, "disagree": 0}, "on_each_pair's_order": {"agree": 2, "disagree": 0, "too_close_to_tell": 1}}, "RPBE against r²SCAN": {"on_each_member's_sign": {"agree": 3, "disagree": 0}, "on_each_pair's_order": {"agree": 3, "disagree": 0}, "mean_difference": 0.0267, "mean_absolute_difference_as_percent_of_the_mean_size": 0.0, "mean_absolute_difference_in_changes_between_members_as_percent_of_their_mean_size": 2.4}, "PBEsol against r²SCAN": {"on_each_member's_sign": {"agree": 3, "disagree": 0}, "on_each_pair's_order": {"agree": 2, "disagree": 0, "too_close_to_tell": 1}, "mean_difference": 0.13, "mean_absolute_difference_as_percent_of_the_mean_size": 0.0, "mean_absolute_difference_in_changes_between_members_as_percent_of_their_mean_size": 9.8}}}]}